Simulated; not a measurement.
{"formula": "FeAl2O4", "space_group": "Imma", "property": "Bader charges", "method": {"name": "r²SCAN+U (U = 2.5 eV on Fe), with Bader's analysis of the density", "program": "our DFT code", "known_error": "In our tests on over 100 crystals, our DFT code's and VASP's mean charges of an element differed by 0.01 e in the median, and by about 0.3 e at most, in perchlorates, where our DFT code's match a calculation with all the electrons."}, "notes": ["Sites are numbered by element in the order of the structure's list, and are given only where an element's atoms differ by 0.05 e or more.", "A Bader charge is not an oxidation state: in a salt it's usually smaller, and in an alloy it also counts how the atoms share the space.", "Our own script averages the atoms' charges, and gives any maximum of the density on a bond between two like atoms of a non-metal or metalloid to those atoms.", "The remaining notes are on the crystal's structure and ground state.", "In our tests on oxides, the gap in r²SCAN with a U missed measured ones by 0.5 eV on average, and was about as often too wide as too narrow.", "r²SCAN+U can choose the wrong magnetic order, or give one to a crystal that really has none."], "caution": "The crystal's structure or ground state is in some doubt; see the notes after the results.", "values": {"mean_charges_e": {"Fe": 1.44, "Al": 2.57, "O": -1.65}, "charges_of_unlike_sites_e": {"O1": -1.61, "O2": -1.68}, "mean_basin_volumes_Å3": {"Fe": 8.5, "Al": 3.5, "O": 13.0}}, "structure": {"cell": {"a": 5.63, "b": 5.813, "c": 8.232}, "sites": [["Fe", "4c", 0.25, 0.25, 0.25], ["Al", "4a", 0, 0, 0], ["Al", "4e", 0, 0.25, 0.6355], ["O", "8h", 0, 0.0087, 0.7691], ["O", "8i", 0.2354, 0.25, 0.9924]], "relaxed_in": "r²SCAN+U (U = 2.5 eV on Fe)", "starting_structure": "a calculated one from the Alexandria database"}, "ground_state": {"method": "r²SCAN+U", "program": "our DFT code", "energy_above_hull_meV_per_atom": 73, "magnetic_order": "antiferromagnetic"}, "notes_on_the_results": {"notes": ["The remaining notes are on the crystal's structure and ground state.", "The crystal lies 73 meV per atom above another structure of this formula, one from the Materials Project in space group I4_1/amd.", "The lowest calculated mixture of competing phases rests on the fitted energy of Fe, with which that metal's compounds are usually off by 0.1 eV for each of its atoms, and seldom by over 0.3. Alloys and other metal-rich compounds of Fe are left out in r²SCAN+U, and one of them might lower the mixture."]}, "run_times": {"this_property": ["Our DFT code, r²SCAN+U single point with Bader charges (28 atoms, 150 k-points, spin-polarised): 25 s on 16 vCPUs (AMD EPYC)."]}}